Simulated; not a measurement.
{"formula": "TiTaPt6", "space_group": "P4/mmm", "property": "Bader charges", "method": {"name": "r²SCAN, with Bader's analysis of the density", "program": "our DFT code", "known_error": "In our tests on over 100 crystals, our DFT code's and VASP's mean charges of an element differed by 0.01 e in the median, and by about 0.3 e at most, in perchlorates, where our DFT code's match a calculation with all the electrons."}, "notes": ["A Bader charge is not an oxidation state: in a salt it's usually smaller, and in an alloy it also counts how the atoms share the space.", "Our own script averages the atoms' charges, and gives any maximum of the density on a bond between two like atoms of a non-metal or metalloid to those atoms.", "Electrons between the atoms, as in an electride, count as an atom's unless the density has a maximum there.", "The values leave out spin–orbit coupling.", "The remaining notes are on the crystal's structure and ground state.", "r²SCAN can give a metal moments that are too large, or that the real one lacks, and can choose the wrong order."], "structure": {"cell": {"a": 3.951, "c": 7.884}, "sites": [["Ti", "1a", 0, 0, 0], ["Ta", "1b", 0, 0, 0.5], ["Pt", "1c", 0.5, 0.5, 0], ["Pt", "1d", 0.5, 0.5, 0.5], ["Pt", "4i", 0, 0.5, 0.2507]], "relaxed_in": "r²SCAN", "starting_structure": "a calculated one from the Alexandria database"}, "values": {"mean_charges_e": {"Ti": 1.65, "Ta": 1.83, "Pt": -0.58}, "mean_basin_volumes_Å3": {"Ti": 9.1, "Ta": 11.7, "Pt": 17.1}}, "ground_state": {"method": "r²SCAN", "program": "our DFT code", "energy_above_hull_meV_per_atom": 82, "magnetic_order": "antiferromagnetic"}, "run_times": {"this_property": ["Our DFT code, r²SCAN single point with Bader charges (16 atoms, 392 k-points, spin-polarised): 81 s on 16 vCPUs (Intel Xeon)."]}}